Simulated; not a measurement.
{"formula": "Sr2Au3Al", "space_group": "Pmm2", "property": "optical response and colour of a metal", "method": {"name": "r²SCAN", "program": "dft", "known_error": "In our tests on 21 metals, its reflectance near 633 nm missed the measured one by 4 percentage points in the median, but by 19 to 28 in copper, TiN and AuAl₂, and in an earlier test by 38 in VN."}, "notes": ["The spectrum is that of independent particles, without local fields or spin–orbit coupling. The free electrons' damping isn't calculated, but taken as 0.1 eV. The transitions between bands are smeared by 0.1 eV, and their lifetimes, which would smooth peaks and dips, are left out.", "A reflectance is a flat surface's at normal incidence, and the colour is that of its mirror reflection in daylight. They and ε are means over polarisations. The film is free-standing and has that mean ε, and the sunlight is AM1.5G. The sphere is far smaller than the wavelength, and a value for a range is a mean over photon energy. The dip is the lowest clear local minimum from 390 to 750 nm, and its place is only rough.", "r²SCAN puts the filled d bands of Au too high, so any transitions from them begin too low, in a true metal by some tenths of an eV.", "The lowest plasmon is taken as the first energy at which ε₁ rises through zero with an ε₂ under 2, or under 5 if that zero is sharp. The strongest peak of energy loss can lie far higher. Over 8 eV ε₁ often grazes zero, so the plasmon can be many eV wide, and another zero could have counted. Its energy hasn't been tested against measurement."], "values": {"unscreened_plasma_energy_of_free_electrons_eV": 4.59, "least_unscreened_plasma_energy_over_polarisations_eV": 3.77, "polarisation_of_plasmon_and_onset": "along b", "lowest_plasmon_eV": 8.26, "interband_onset_eV": null, "reflectance_percent": {"450 nm": 50, "550 nm": 46, "633 nm": 56, "650 nm": 61}, "permittivity_at_633_nm": {"ε1": -6.2, "ε2": 6.7}, "dip_in_reflectance": {"wavelength_nm": 570, "reflectance_percent": 46}, "interband_ε2": {"0.5 eV": 73, "0.75 eV": 44, "1 eV": 27, "1.25 eV": 21, "1.5 eV": 13, "2 eV": 6.7, "3 eV": 4.6, "5 eV": 4.7}, "plasmonic_quality_−ε1/ε2_at_633_nm": 0.93, "colour_CIELAB": {"L*": 75, "a*": 5, "b*": -2, "C*": 5}, "sunlight_absorbed_by_an_opaque_piece_percent": 34, "daylight_through_a_10_nm_film_percent": 47, "width_of_hyperbolic_range_eV": 0.43, "absorption_of_a_small_sphere_in_water_um2_per_um3": {"400 to 700 nm": 30, "700 to 1350 nm": 8.9}, "mean_interband_ε2_from_800_to_2500_nm": 32}, "structure": {"cell": {"a": 4.129, "b": 4.564, "c": 8.134}, "sites": [["Sr", "1a", 0, 0, 0], ["Sr", "1b", 0, 0.5, 0.4686], ["Au", "1c", 0.5, 0, 0.3251], ["Au", "1c", 0.5, 0, 0.6708], ["Au", "1d", 0.5, 0.5, 0.1208], ["Al", "1d", 0.5, 0.5, 0.8081]], "relaxed_in": "r²SCAN", "starting_structure": "a calculated one from the Alexandria database"}, "ground_state": {"method": "r²SCAN", "program": "dft", "energy_above_hull_meV_per_atom": 46, "magnetic_order": "none"}, "notes_on_the_results": {"notes": ["The free electrons' plasma energy is 4.59 eV (3.8 along a, 5.1 along b and 4.9 along c). The plasmon is given for light polarised along b, where the crystal conducts best. That polarisation's ε₁ first rises through zero at 5.07 eV, but with an ε₂ of 3.9 that is too damped to count as a plasmon. With such a loss a zero counts only if its width is under a fifth of its energy, and this one's width is 3.86 eV. The lowest zero that is sharp, or has little loss, is the plasmon at 8.26 eV. By axis, the lowest plasmons are: none under 8 eV (a zero at 2.09 eV is too damped) along a, none under 8 eV (a zero at 5.07 eV is too damped) along b and 3.58 eV along c.", "Up to 8 eV, the mean ε₂ of the transitions between bands has a local peak of 5.4 at 5.2 eV. For light polarised along b, the ε₂ of the transitions between bands is already over 1 at 0.3 eV, the lowest energy that is looked at, so no onset is given. A clear window, in which it stays under 1 just above the plasmon, is looked for only where the plasmon lies under 5 eV.", "At 633 nm, by axis, ε is −1.2 + 2.4i along a, −7.6 + 9.5i along b and −9.9 + 8.2i along c. Depending on the polarisation, it reflects 36% along a, 63% along b and 70% along c, a contrast of 34 points.", "Between 0.5 and 5 eV, a small sphere of it in water absorbs with its most prominent peak at 3.35 eV, where its cross-section for each volume is 79 μm² per μm³ and ε is −2.2 + 2.6i for the polarisation that absorbs most. The sphere's plasmon needs ε₁ near −3.5 and a small ε₂.", "From 2.35 eV to 2.78 eV the crystal is hyperbolic: ε₁ is negative for one polarisation and positive for another, and in both larger in size than ε₂. The loss matters least at 2.52 eV, where ε is 3.5 + 3.0i along a, −7.1 + 8.1i along b and −8.3 + 7.0i along c. Its lower end is set by the positive ε₁, and just beyond it ε is 2.3 + 2.3i along a. Its upper end is set by the positive ε₁, and just beyond it ε is 4.3 + 4.3i along a."]}, "run_times": {"this_property": ["r²SCAN single point with independent-particle optics (6 atoms, 392 k-points, 196-point k-mesh for the optics, 95 bands, k·p interpolation between the k-points): 74 s on 4 vCPUs (AMD EPYC)."]}}